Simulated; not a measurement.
{"series": "Loss of a proton from Ce(IV) with 1 × malonate, at a net charge of q", "what_changes": "the net charge q, by protons", "about": "These values are gathered from the members' own records, and the series may have further members that aren't given here. A pair of members is compared in the methods that have both. The methods disagree on it if two put it in opposite orders, each by more than any stated margin, and it's otherwise too close to tell if one is within that margin. Signs are counted likewise. A percentage is null where the mean size is within the margin. Agreement between methods doesn't show that they're right.", "quantities": [{"quantity": "pKa, with 12 outer waters", "methods_and_checks": ["Single points in def2-TZVPD and SMD water, with any CCSD(T) in a local approximation (DLPNO) and near its basis limit, on B3LYP-D4's structures and vibrations of the lowest forms that a learned potential proposed, at 25 °C. Any CCSD(T) has ωB97M-V's outer waters. All methods share their arrangements, which scatter by about 6 kJ/mol a solute, so small differences between members may be chance. Against 183 pKa values of complexes and oxoacids that were measured, or follow from measured constants, ωB97M-V's values with 12 outer waters were 1.6 powers of ten off on average (26% of their mean size), with a mean error of −0.3. The other methods' average misses were: PBE0-D3(BJ) 2.2, r²SCAN-D4 2.6, CCSD(T) 2.1 (on 81). Between like-charged cases that differ only in the ion or the ligand, the 1548 changes were off by 55% of their measured mean size, and 90% of the 1221 of a power of ten or more had the right sign. Within one oxidation state, the 563 changes were off by 80% of their measured mean size, and 85% of the 362 of a power of ten or more had the right sign. The check of ωB97M-V, whose marks were 2 powers of ten, 50% and 85%, was missed. "], "members": [{"member": "q = +3", "note": "[Ce(C₃H₃O₄)(H₂O)₇]³⁺ ⇌ [Ce(C₃H₃O₄)(OH)(H₂O)₆]²⁺ + H⁺.", "ωB97M-V": 1.9, "PBE0-D3(BJ)": -0.9, "r²SCAN-D4": 1.0}, {"member": "q = +2", "note": "[Ce(C₃H₃O₄)(OH)(H₂O)₆]²⁺ ⇌ [Ce(C₃H₂O₄)(OH)(H₂O)₄]⁺ + 2 H₂O + H⁺.", "ωB97M-V": 3.1, "PBE0-D3(BJ)": -1.3, "r²SCAN-D4": 0.3}], "agreement": {"margin": 0.5, "all methods": {"on_each_member's_sign": {"agree": 0, "disagree": 2}, "on_each_pair's_order": {"agree": 0, "disagree": 1}}, "PBE0-D3(BJ) against ωB97M-V": {"on_each_member's_sign": {"agree": 0, "disagree": 2}, "on_each_pair's_order": {"agree": 0, "disagree": 0, "too_close_to_tell": 1}, "mean_difference": -3.6, "mean_absolute_difference_as_percent_of_the_mean_size": 144.0, "mean_absolute_difference_in_changes_between_members_as_percent_of_their_mean_size": 133.3}, "r²SCAN-D4 against ωB97M-V": {"on_each_member's_sign": {"agree": 1, "disagree": 0, "too_close_to_tell": 1}, "on_each_pair's_order": {"agree": 0, "disagree": 1}, "mean_difference": -1.85, "mean_absolute_difference_as_percent_of_the_mean_size": 74.0, "mean_absolute_difference_in_changes_between_members_as_percent_of_their_mean_size": 158.3}}}, {"quantity": "pKa, with no outer waters", "methods_and_checks": ["Single points in def2-TZVPD and SMD water, with any CCSD(T) in a local approximation (DLPNO) and near its basis limit, on B3LYP-D4's structures and vibrations of the lowest forms that a learned potential proposed, at 25 °C. Each species' form was chosen by ωB97M-V, allowing for outer waters, and so needn't be its lowest without them, or in another method. Against 184 pKa values of complexes and oxoacids that were measured, or follow from measured constants, ωB97M-V's values with no outer waters were 3.7 powers of ten off on average (61% of their mean size), with a mean error of −1.6. The other methods' average misses were: PBE0-D3(BJ) 3.7, r²SCAN-D4 3.6, LC-ωPBE-D3(BJ) 3.8, CCSD(T) 4.3 (on 98). Between like-charged cases that differ only in the ion or the ligand, the 1583 changes were off by 91% of their measured mean size, and 87% of the 1256 of a power of ten or more had the right sign. Within one oxidation state, the 564 changes were off by 118% of their measured mean size, and 85% of the 363 of a power of ten or more had the right sign. The check of ωB97M-V, whose marks were 2 powers of ten, 50% and 85%, was missed. "], "members": [{"member": "q = +3", "note": "[Ce(C₃H₃O₄)(H₂O)₇]³⁺ ⇌ [Ce(C₃H₃O₄)(OH)(H₂O)₆]²⁺ + H⁺.", "ωB97M-V": -7.2, "PBE0-D3(BJ)": -6.1, "r²SCAN-D4": -5.6, "LC-ωPBE-D3(BJ)": -6.3}, {"member": "q = +2", "note": "[Ce(C₃H₃O₄)(OH)(H₂O)₆]²⁺ ⇌ [Ce(C₃H₂O₄)(OH)(H₂O)₄]⁺ + 2 H₂O + H⁺.", "ωB97M-V": -3.4, "PBE0-D3(BJ)": -2.2, "r²SCAN-D4": -1.9, "LC-ωPBE-D3(BJ)": -2.7}], "agreement": {"margin": 0.5, "all methods": {"on_each_member's_sign": {"agree": 2, "disagree": 0}, "on_each_pair's_order": {"agree": 1, "disagree": 0}}, "PBE0-D3(BJ) against ωB97M-V": {"on_each_member's_sign": {"agree": 2, "disagree": 0}, "on_each_pair's_order": {"agree": 1, "disagree": 0}, "mean_difference": 1.15, "mean_absolute_difference_as_percent_of_the_mean_size": 21.7, "mean_absolute_difference_in_changes_between_members_as_percent_of_their_mean_size": 2.6}, "r²SCAN-D4 against ωB97M-V": {"on_each_member's_sign": {"agree": 2, "disagree": 0}, "on_each_pair's_order": {"agree": 1, "disagree": 0}, "mean_difference": 1.55, "mean_absolute_difference_as_percent_of_the_mean_size": 29.2, "mean_absolute_difference_in_changes_between_members_as_percent_of_their_mean_size": 2.6}, "LC-ωPBE-D3(BJ) against ωB97M-V": {"on_each_member's_sign": {"agree": 2, "disagree": 0}, "on_each_pair's_order": {"agree": 1, "disagree": 0}, "mean_difference": 0.8, "mean_absolute_difference_as_percent_of_the_mean_size": 15.1, "mean_absolute_difference_in_changes_between_members_as_percent_of_their_mean_size": 5.3}}}]}